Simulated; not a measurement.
{"formula": "LiNiPa2S5", "space_group": "Cmc2_1", "property": "magnetic ordering temperature, exchange couplings and magnons", "method": {"name": "r²SCAN linear response, with a classical Monte Carlo", "program": "The DFT code and UppASD 6.0.2"}, "notes": ["The spins are turned slightly, with all the electrons free to relax, and the energy is mapped on E = −Σ J e·e over pairs of unit vectors, so a positive J favours parallel spins.", "The response is on a k-mesh of 375 points, with 192 empty bands and a smearing of 0.1 eV.", "The Curie–Weiss temperature is much rougher than an ordering temperature, and can have the wrong sign where couplings compete.", "An element's sites are numbered as they come in the structure.", "The remaining notes are on the crystal's structure and ground state.", "Few compounds of Pa have been made, so a missing competing phase is likelier than usual.", "A partly filled 5f shell has several states in r²SCAN, and a calculation can end in one that is up to 0.1 eV per atom above the lowest, with another gap and another ranking of the magnetic orders.", "r²SCAN puts the filled 5f levels of protactinium too high and the empty ones too low, which can close a gap, and then makes its magnetic order unreliable.", "r²SCAN can give a metal moments that are too large, or that the real one lacks, and can choose the wrong order."], "caution": "Some of these results are doubtful; see the notes after them.", "values": {"curie_temperature_K": null}, "structure": {"cell": {"a": 3.729, "b": 15.636, "c": 11.361}, "sites": [["Li", "4a", 0, 0.1712, 0], ["Ni", "4a", 0, 0.4534, 0.3803], ["Pa", "4a", 0, 0.1202, 0.3146], ["Pa", "4a", 0, 0.1233, 0.6686], ["S", "4a", 0, 0.0085, 0.9739], ["S", "4a", 0, 0.3044, 0.6595], ["S", "4a", 0, 0.3153, 0.328], ["S", "4a", 0, 0.3325, 0.9911], ["S", "4a", 0, 0.4944, 0.7064]], "relaxed_in": "r²SCAN", "starting_structure": "a calculated one from the Alexandria database"}, "ground_state": {"method": "r²SCAN", "program": "dft", "energy_above_hull_meV_per_atom": 42, "magnetic_order": "ferromagnetic"}, "notes_on_the_results": {"notes": ["Because of the f moments of Pa, none of the figures below is given as a value.", "In this calculation it is a metal. Its spins are Pa1 0.75 and Pa2 0.46 μB, with what they induce around them. The moment on Ni (0.22 μB) counts as induced, and not as a spin. Spin–orbit coupling is left out, and the functional describes the f moments of Pa badly, so what follows may be far from the truth.", "The chief couplings in meV, each with the first atom's number of such neighbours: Pa1–Pa1 +36.0 (2 at 3.73 Å), −5.0 (2 at 7.46 Å); Pa2–Pa2 +35.6 (1 at 3.73 Å), +24.0 (1 at 3.73 Å), −4.4 (2 at 7.46 Å); Pa1–Pa2 +2.0 (0.5 at 4.02 Å), +1.0 (0.5 at 4.02 Å), +3.1 (1 at 4.15 Å), +0.8 (2 at 4.72 Å).", "All of one atom's couplings add up to: Pa1 +70.1, Pa2 +59.1 meV. The model fades them out between 7 and 14 Å, and each sum is of the faded ones, though the chief couplings are given whole. Pairs that the crystal's symmetry relates have different couplings in this order, which no Heisenberg model on a rigid lattice would give. One cause may be that the order strains the cell, so that the pairs' lengths differ from those listed by up to 0.03 Å. The couplings are therefore averaged for all but the magnons, and then add up to: Pa1 +70.1, Pa2 +59.1 meV.", "In the model this order is stable against every small turn, so no spiral, canting or other order lies lower.", "In a classical Monte Carlo (UppASD) it orders at 85 K, against 257 K in mean field. Moments this small change their size as they turn, which the model leaves out, so the temperatures may be wrong by a factor of two or more. The Curie–Weiss temperature is +256 K.", "Magnons, by UppASD's linear spin-wave theory without anisotropy: their band is 568 meV wide, and the stiffness D of ħω = Dq² is 183 meV Å², the geometric mean of three principal values that run from 80 to 810. That is an exchange stiffness A of 0.54 pJ/m. The higher magnons would be broadened by the electrons' spin flips. The model holds these small moments at a fixed size, so its magnons may be far off.", "The remaining notes are on the crystal's structure and ground state.", "The ground state's moments on protactinium are the spins alone, without the orbital moments that spin–orbit coupling brings. The real moments on protactinium, and their order, may be quite different, or they may vanish.", "In its magnetic order, a distortion shifts atoms by up to 0.03 Å, which is averaged out in the structure that is given.", "Spin–orbit coupling takes the ground state's density of states at the Fermi level from 0.47 to 0.61 per eV per atom."]}, "run_times": {"this_property": ["r²SCAN single point (18 atoms, 60 k-points, spin-polarised, light settings): 21 s on 16 vCPUs (Intel Xeon).", "r²SCAN single point with exchange couplings (18 atoms, 375 k-points, spin-polarised): 80 min on 32 vCPUs (Intel Xeon).", "UppASD, classical Heisenberg Monte Carlo temperature scan with the model's ground state and spin waves (4 spins and 280 couplings per cell, supercells of some thousands of spins): 17 s on 16 vCPUs (Intel Xeon).", "Together these used 43 vCPU-hours."]}}